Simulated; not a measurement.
{"formula": "CsLuMgSe3", "space_group": "Cmcm", "property": "spin–orbit splittings at the band edges", "method": {"name": "r²SCAN with spin–orbit coupling", "program": "dft", "known_error": "In our tests on 11 semiconductors with no atom heavier than tellurium, r²SCAN's split-off energies were typically 5% under the measured ones (in Carrier and Wei, arXiv:cond-mat/0403409), while its gaps are usually too narrow, and its spin splittings have had only one test against measurement (Sakano et al., arXiv:1205.3005)."}, "notes": ["The bands, and so the gap, were made self-consistent with spin–orbit coupling, with no atom moved.", "The crystal has an inversion, which with time reversal keeps every level twofold, so no band's spins are split.", "Coordinates of k are in the reciprocal axes of the conventional cell.", "The remaining notes are on the crystal's structure and ground state.", "The gap in r²SCAN+rVV10 is typically 20 to 30% too narrow, by our tests."], "caution": "Some of these results are doubtful; see the notes after them.", "structure": {"cell": {"a": 4.164, "b": 15.82, "c": 10.932}, "sites": [["Cs", "4c", 0, 0.2604, 0.25], ["Lu", "4a", 0, 0, 0], ["Mg", "4c", 0, 0.5408, 0.25], ["Se", "4c", 0, 0.9465, 0.25], ["Se", "8f", 0, 0.3828, 0.5484]], "relaxed_in": "r²SCAN+rVV10", "starting_structure": "a calculated one, made by putting other elements into a structure from the Materials Project or the Crystallography Open Database and relaxing it with the learned potential PET-OMat"}, "values": {"r²SCAN_gap_without_the_coupling_eV": 2.88, "r²SCAN_gap_with_the_coupling_eV": 2.76, "valence_top_at": "Γ", "conduction_bottom_at": "zone-boundary point k = (0, 1, 0)", "valence_spin_splitting_meV": 0, "valence_spin_splitting_coefficient_α_eV_Å": 0, "conduction_spin_splitting_meV": 0, "conduction_spin_splitting_coefficient_α_eV_Å": 0}, "ground_state": {"method": "r²SCAN+rVV10", "program": "dft", "energy_above_hull_meV_per_atom": 11, "magnetic_order": "none"}, "notes_on_the_results": {"notes": ["Without the coupling, the valence edge at Γ has three levels within 123 meV. With it, the second pair of levels there lies 70 meV lower than the first, and the third 248 meV lower. The closest fit to one threefold level has a split-off energy of 192 meV. That doesn't count as a value, since without the coupling another level lies only 109 meV beyond them, and may be among those pairs.", "Without the coupling, the conduction edge isn't a threefold level that lies clear of the other bands, so it gets no split-off energy."]}, "run_times": {"this_property": ["r²SCAN single point, 2 runs (12 atoms): 14 s (48 k-points) and 17 s (120 k-points) on 4 vCPUs (Intel Xeon).", "r²SCAN single point with band energies (12 atoms, 48 k-points, bands at 49 k-points): 18 s on 16 vCPUs (Intel Xeon).", "r²SCAN single point with band energies (12 atoms, 48 k-points, bands at 8 k-points): 14 s on 4 vCPUs (Intel Xeon).", "r²SCAN+SOC single point with band energies (12 atoms, 48 k-points, with a search for the band edges over many further k-points): 16 s on 16 vCPUs (Intel Xeon).", "Together these used 12 vCPU-minutes."]}}